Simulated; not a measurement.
{"formula": "Sc5Hf5Si6", "space_group": "Amm2", "property": "electric field gradients and quadrupole couplings", "method": {"name": "r²SCAN", "program": "dft", "known_error": "In our tests on 74 crystals, 83 quadrupole couplings of various elements lay typically 10% from the measured ones, and within 25% four times in five, though small ones can be far off."}, "notes": ["The gradients are for atoms at rest. Vzz is the tensor's principal value of largest size. A coupling is the size of eQVzz/h, for the isotope's tabulated quadrupole moment Q (Stone, IAEA, INDC(NDS)-0833, 2021). A site's number counts its element's sites in the structure's order.", "Spin–orbit coupling is left out, which can move the gradients at and beside Hf. In our tests it moved some heavy elements' by next to nothing, and Bi's in Bi₂Se₃ by over half."], "values": {"sites": {"Sc1": {"Vzz_1e21_V_per_m2": -2.7, "asymmetry": 0.41, "Vzz_axis": "along b (towards a neighbouring Si)", "isotope": "45Sc", "quadrupole_coupling_size_MHz": 14.4, "highest_NQR_line_MHz": 3.03}, "Sc2": {"Vzz_1e21_V_per_m2": -2.35, "asymmetry": 0.36, "Vzz_axis": "towards a neighbouring Si", "isotope": "45Sc", "quadrupole_coupling_size_MHz": 12.5, "highest_NQR_line_MHz": 2.65}, "Sc3": {"Vzz_1e21_V_per_m2": -2.45, "asymmetry": 0.74, "Vzz_axis": "towards a neighbouring Si", "isotope": "45Sc", "quadrupole_coupling_size_MHz": 13.0, "highest_NQR_line_MHz": 2.63}, "Hf1": {"Vzz_1e21_V_per_m2": -16.2, "asymmetry": 0.67, "isotope": "177Hf", "quadrupole_coupling_size_MHz": 1319, "highest_NQR_line_MHz": 269}, "Hf2": {"Vzz_1e21_V_per_m2": -5.37, "asymmetry": 0.74, "isotope": "177Hf", "quadrupole_coupling_size_MHz": 438, "highest_NQR_line_MHz": 88.3}, "Si1": {"Vzz_1e21_V_per_m2": 3.16, "asymmetry": 0.44}, "Si2": {"Vzz_1e21_V_per_m2": 2.75, "asymmetry": 0.29}, "Si3": {"Vzz_1e21_V_per_m2": 2.93, "asymmetry": 0.37}, "Si4": {"Vzz_1e21_V_per_m2": 3.2, "asymmetry": 0.39}}}, "structure": {"cell": {"a": 5.662, "b": 13.656, "c": 7.871}, "sites": [["Sc", "2a", 0, 0, 0], ["Sc", "4d", 0, 0.1225, 0.3688], ["Sc", "4e", 0.5, 0.1223, 0.1245], ["Hf", "2b", 0.5, 0, 0.4939], ["Hf", "8f", 0.2505, 0.1661, 0.7448], ["Si", "2a", 0, 0, 0.6398], ["Si", "2b", 0.5, 0, 0.8501], ["Si", "4d", 0, 0.1979, 0.0481], ["Si", "4e", 0.5, 0.1966, 0.443]], "relaxed_in": "r²SCAN", "starting_structure": "a calculated one from the Materials Project"}, "ground_state": {"method": "r²SCAN", "program": "dft", "energy_above_hull_meV_per_atom": 52, "magnetic_order": "none"}, "notes_on_the_results": {"notes": ["At Hf1, Hf2, Si1, Si2, Si3 and Si4, a coarser mesh of k-points may change the gradient by up to a quarter, or by 0.04 × 10²¹ V/m² where it is small."]}, "run_times": {"this_property": ["r²SCAN single point with electric field gradients, 2 runs (16 atoms): 45 s (648 k-points) and 55 s (300 k-points) on 16 vCPUs."]}}